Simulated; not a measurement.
{"formula": "Ca5Ag2In", "space_group": "I4/mcm", "property": "relaxed structure and formation energy", "method": {"name": "r²SCAN", "program": "dft", "known_error": "On alloys and other crystals with few anions or none in our tests, it missed measured formation enthalpies by 0.05 eV per atom and volumes by 1.5% on average. Its competing phases and elements may have used any of our builds. Put on one zero, their energies agreed within 0.13 meV per atom in nine of ten, but about one magnetic run in fifty ended in another state."}, "notes": ["A learned potential took the relaxation's first steps, and DFT finished it. No distortion of lower symmetry was looked for, except any that an order of spins or orbitals brings, so the crystal may be unstable against one.", "The hull is built from a list of measured and predicted phases of these elements, in the same method. Most of those were relaxed by a learned potential and then loosely by DFT, which in a few left the potential's cell as it was.", "In our tests the cohesive energies of 22 transition metals missed by 0.4 eV per atom on average, and a compound carries its elements' errors in proportion.", "The states at the Fermi level are averaged over about 0.1 eV.", "A label such as Ca1 counts that element's sites, in the structure's order.", "The formation energy is relative to fcc Ca, fcc Ag and tetragonal In.", "Our list of phases has no other structure of this formula, so none was compared."], "values": {"formation_energy_eV_per_atom": -0.364, "energy_above_hull_meV_per_atom": 0, "cohesive_energy_eV_per_atom": 2.68, "band_gap_eV": 0.0, "states_at_fermi_level_per_eV_per_atom": 0.57, "unenhanced_sommerfeld_coefficient_mJ_per_K2_per_mol_of_atoms": 1.34, "density_g_per_cm3": 3.63, "volume_Å3_per_atom": 30.4, "magnetic_order": "none", "dimensions_of_bonding": 3, "is_polar": false, "nearest_neighbours_Å": {"Ag–Ag": 2.81, "Ca–Ag": 3.18, "Ca–In": 3.4}, "neighbours": {"Ca1": "4 Ag at 3.21 Å, 8 Ca at 3.68 Å and 2 In at 3.71 Å", "Ca2": "3 Ag (1 at 3.18 and 2 at 3.21 Å), 2 In at 3.40 Å and 4 Ca (1 at 3.65, 2 at 3.68 and 1 at 3.91 Å)", "Ag": "1 Ag at 2.81 Å and 8 Ca (2 at 3.18 and 6 at 3.21 Å)", "In": "10 Ca (8 at 3.40 and 2 at 3.71 Å)"}, "lowest_mixture_of_other_formulas": [{"formula": "Ca8In3", "space_group": "P-1", "share_of_atoms": 0.458, "formation_energy_eV_per_atom": -0.423, "structure_is_from": "the Materials Project"}, {"formula": "CaAg", "space_group": "Cmcm", "share_of_atoms": 0.375, "formation_energy_eV_per_atom": -0.306, "structure_is_from": "the Materials Project"}, {"formula": "Ca5Ag3", "space_group": "I4/mcm", "share_of_atoms": 0.167, "formation_energy_eV_per_atom": -0.257, "structure_is_from": "the Materials Project"}], "energy_above_that_mixture_meV_per_atom": -12}, "structure": {"cell": {"a": 8.099, "c": 14.828}, "sites": [["Ca", "4c", 0, 0, 0], ["Ca", "16l", 0.1706, 0.6706, 0.1433], ["Ag", "8h", 0.3772, 0.8772, 0], ["In", "4a", 0, 0, 0.25]], "relaxed_in": "r²SCAN", "before_relaxation": {"source": "a calculated one from the Alexandria database", "space_group": "I4/mcm", "cell": {"a": 8.138, "c": 14.788}, "sites": [["Ca", "4c", 0, 0, 0], ["Ca", "16l", 0.1685, 0.6685, 0.1442], ["Ag", "8h", 0.3748, 0.8748, 0], ["In", "4a", 0, 0, 0.25]]}}, "notes_on_the_results": {"notes": ["The relaxed crystal is itself among the listed phases, one from Alexandria.", "No lower state came from starting with parallel or opposed spins."]}, "run_times": {"relaxation_and_ground_state": ["The learned potential PET-MAD, first guess at the structure, which DFT may not use (16 atoms): 17 s on 4 vCPUs (AMD EPYC).", "r²SCAN single point, 6 runs (16 atoms): from 11 s (75 k-points, light settings) to 65 s (3×3×3 k-mesh, spin-polarised) on 4 vCPUs (AMD EPYC), summing to 3.1 min.", "r²SCAN single point, 5 runs: from 10 s (16 atoms, 200 k-points) to 94 s (32 atoms, 36 k-points, spin-polarised, light settings) on 16 vCPUs (AMD EPYC), summing to 3.3 min.", "r²SCAN relaxation (16 atoms, 75 k-points, 5 steps): 12 s on 16 vCPUs (AMD EPYC).", "r²SCAN single point with band energies (16 atoms, 5×5×5 k-mesh, bands at 61 k-points): 17 s on 16 vCPUs (AMD EPYC).", "Together these used 74 vCPU-minutes."]}}